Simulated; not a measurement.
{"formula": "BaNd2NiO5", "space_group": "Immm", "property": "relaxed structure and formation energy", "method": {"name": "r²SCAN+U (U = 2.4 eV on Ni)", "program": "our DFT code", "known_error": "On oxides and halides with a U in our tests, it missed measured formation enthalpies by 0.03 eV per atom and volumes by 1% on average. Its competing phases and elements may have used any of our builds. Put on one zero, their energies agreed within 0.13 meV per atom in nine of ten, but about one magnetic run in fifty ended in another state."}, "notes": ["A learned potential took the relaxation's first steps, and DFT finished it. No distortion of lower symmetry was looked for, except any that an order of spins or orbitals brings, so the crystal may be unstable against one.", "The hull is built from a list of measured and predicted phases of these elements, in the same method. Most of those were relaxed by a learned potential and then loosely by DFT, which in a few left the potential's cell as it was.", "The energies of the metals with a U, and of O₂, F₂ and Cl₂, each have a shift that is fitted to measured formation enthalpies.", "A label such as O1 counts that element's sites, in the structure's order.", "The formation energy is relative to bcc Ba, double hcp Nd, Ni's fitted energy and O₂'s fitted energy.", "Our list of phases has no other structure of this formula, so none was compared.", "Nd is calculated as trivalent, with its 4f electrons held in the core, so their moment and levels are left out. Its PAW file is pslibrary's, regenerated with an added f projector that was set by agreement with VASP.", "Holding 4f in the core leaves false steps in formation energy from one lanthanide to the next. In our tests against measurement, and relative to La₂O₃, the sesquioxides in plain r²SCAN are bound too weakly by 0.4 eV for each Pr, 0.25 for Nd and 0.1 for Sm, and too strongly by up to 0.1 for Tb to Er and 0.2 for Tm. Gd's and Lu's, with 4f in the valence, are 0.15 and 0.2 too weak on that scale. The steps are smaller in alloys. The energy above the hull mostly cancels these steps. A frozen 4f shell overstates the lanthanides' contraction. In our r²SCAN tests against measured cells, insulators' volumes were typically 2% too large with Pr or Nd and 1 to 2% too small with Dy to Tm, against 0.5% too large with Y, La or Lu.", "Its gap is called direct or indirect in the zone of the magnetic cell, which is twice as large as the crystal's primitive cell and folds its bands.", "In our tests on oxides of divalent Mn or Ni, the gap in r²SCAN with a U was mostly too narrow, by up to 1.8 eV.", "r²SCAN+U can choose the wrong magnetic order, or give one to a crystal that really has none."], "structure": {"cell": {"a": 3.837, "b": 5.942, "c": 11.739}, "sites": [["Ba", "2a", 0, 0, 0], ["Nd", "4j", 0.5, 0, 0.2975], ["Ni", "2c", 0.5, 0.5, 0], ["O", "2d", 0.5, 0, 0.5], ["O", "8l", 0, 0.2415, 0.3558]], "relaxed_in": "r²SCAN+U (U = 2.4 eV on Ni)", "before_relaxation": {"source": "a measured one from the Crystallography Open Database", "space_group": "Immm", "cell": {"a": 3.829, "b": 5.932, "c": 11.649}, "sites": [["Ba", "2a", 0, 0, 0], ["Nd", "4j", 0.5, 0, 0.2977], ["Ni", "2c", 0.5, 0.5, 0], ["O", "2d", 0.5, 0, 0.5], ["O", "8l", 0, 0.244, 0.356]]}}, "values": {"formation_energy_eV_per_atom": -3.001, "energy_above_hull_meV_per_atom": 0, "band_gap_eV": 2.6, "gap_is_direct": false, "least_direct_gap_eV": 2.81, "density_g_per_cm3": 7.0, "volume_Å3_per_atom": 14.87, "magnetic_order_without_4f_moments": "antiferromagnetic", "kind_of_order_is_decided_in_this_method": true, "net_moment_without_4f_moments_μB_per_formula_unit": 0.0, "dimensions_of_bonding": 3, "is_polar": false, "nearest_neighbours_Å": {"Ni–O": 1.92, "Nd–O": 2.37, "Ba–O": 2.97}, "neighbours": {"Ba": "10 O (2 at 2.97 and 8 at 2.98 Å)", "Nd": "7 O (2 at 2.37, 1 at 2.38 and 4 at 2.49 Å)", "Ni": "6 O (2 at 1.92 and 4 at 2.22 Å, the nearest two 180° apart) [NiO₆ octahedron, uneven bonds, angles 81 to 99°]", "O1": "2 Ni at 1.92 Å (180° apart), 2 Nd at 2.38 Å and 2 Ba at 2.97 Å", "O2": "1 Ni at 2.22 Å, 3 Nd (1 at 2.37 and 2 at 2.49 Å) and 2 Ba at 2.98 Å"}, "shortest_distances_of_other_pairs_Å": {"Nd–Ni": 3.05, "Ba–Ni": 3.54, "Nd–Nd": 3.71, "Ba–Nd": 3.8, "Ba–Ba": 3.84, "Ni–Ni": 3.84}, "lowest_mixture_of_other_formulas": [{"formula": "Ba5Nd8Ni4O21", "space_group": "I4/m", "share_of_atoms": 0.844, "formation_energy_eV_per_atom": -2.99, "structure_is_by_analogy": true}, {"formula": "Nd2O3", "space_group": "Ia-3", "share_of_atoms": 0.111, "formation_energy_eV_per_atom": -3.705, "structure_is_from": "the Materials Project"}, {"formula": "NiO", "space_group": "Fm-3m", "share_of_atoms": 0.044, "formation_energy_eV_per_atom": -1.234, "structure_is_from": "the Materials Project"}], "energy_above_that_mixture_meV_per_atom": -9}, "measured": ["Measured at an unlisted temperature: a = 3.829 Å, b = 5.932 Å and c = 11.649 Å (Zeitschrift für anorganische und allgemeine Chemie, 1986; COD 2002116). The relaxed volume is 1.1% larger. In the measured cell, the relaxed fractional coordinates put every atom within 0.02 Å of its measured place.", "The measured direction of the moments of its Nd atoms is along the 11.6 Å axis, with the Ni moments about 35° from it, down to 2 K, by neutron diffraction, on a powder (Yokoo et al., arXiv:cond-mat/9710015, 1997). The calculation holds the 4f electrons of Nd in the core, and so leaves out their moments.", "Measured: volume 14.70 Å³/atom (diffraction)."], "notes_on_the_results": {"notes": ["Through its 10 O, Ba shares faces with 2 Ba, 4 Nd and 4 Ni, edges with 4 Nd, and corners with 2 Ba and 8 Nd. Through its 7 O, Nd shares faces with 2 Ba and 2 Ni, edges with 2 Ba and 6 Nd, and corners with 4 Ba, 1 Nd and 2 Ni. Through its 6 O, Ni shares faces with 4 Ba and 4 Nd, and corners with 4 Nd and 2 Ni (Ni–O–Ni 180°).", "The relaxed crystal is itself among the listed phases, one from the Materials Project, and the Materials Project or the COD lists a sample in its space group.", "Occupations of the d shells' natural orbitals, out of 1 for each spin, with U = 2.4 eV on Ni: Ni, majority 1.00 × 2, 0.99 × 3 and minority 1.00, 0.99 × 2, 0.20, 0.13."]}, "run_times": {"relaxation_and_ground_state": ["Our DFT code, r²SCAN+U single point, 10 runs: from 7 s (9 atoms, 64 k-points, light settings) to 46 s (9 atoms, 320 k-points, spin-polarised) on 4 vCPUs, summing to 3.0 min.", "Our DFT code, r²SCAN+U single point (18 atoms, 160 k-points, spin-polarised): 23 s on 16 vCPUs (AMD EPYC).", "Our DFT code, r²SCAN+U relaxation (9 atoms, 64 k-points, spin-polarised, 6 steps): 33 s on 4 vCPUs (Intel Xeon).", "Our DFT code, r²SCAN+U single point with band energies, 3 runs (18 atoms, 160 k-points, spin-polarised): from 26 s (bands at 17 k-points) to 28 s (bands at 69 k-points) on 16 vCPUs (AMD EPYC), summing to 81 s.", "Together these used 42 vCPU-minutes."]}}